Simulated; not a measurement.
{"formula": "Mn2Au6In", "space_group": "C2/m", "property": "orbital make-up of the electronic states", "method": {"name": "r²SCAN, with Löwdin's projections of the states", "program": "our DFT code", "known_error": "In our tests on 61 crystals, our DFT code and VASP agreed within 0.05 eV on a centre and 1 point on a share nine times in ten, but another choice of orbitals often changes a share by 10 to 60% of itself, and typically moves a centre by 0.1 eV, or by 0.3 for an early metal's d and 0.7 for a metal's p."}, "notes": ["Our DFT code projects the states on free atoms' orbitals, made orthogonal by Löwdin's method, and our own script averages over energy, so counts and shares are approximate.", "A shell's centre is the mean energy of the middle 80% of its filled states, over all its element's atoms, and its marks are the means around their 10% and 90% points. Its count includes its share of the bonds, so a formally empty shell has one too.", "Energies are from the Fermi level, and states are counted down to −12 eV, or −17 for In 5s and In 5p. A shell may have gaps between its marks, so its centre is a mean and needn't be a level. Weight in a distant band can pull a mark far out, and the centre too.", "Densities of states are of both spins, and are converged to about 5%, except beside narrow peaks and in dips. Those at the Fermi level are averaged over about 0.1 eV, so beside a steep edge they take in its tail.", "These states are calculated without spin–orbit coupling, which would split Au 5d and In 5p.", "The remaining notes are on the crystal's structure and ground state.", "r²SCAN can give a metal moments that are too large, or that the real one lacks, and can choose the wrong order."], "caution": "Some of these results are doubtful; see the notes after them.", "structure": {"cell": {"a": 4.894, "b": 14.832, "c": 4.983, "beta": 118.77}, "sites": [["Mn", "4g", 0, 0.1665, 0], ["Au", "4i", 0.3279, 0, 0.1673], ["Au", "8j", 0.1613, 0.3289, 0.3233], ["In", "2c", 0, 0, 0.5]], "relaxed_in": "r²SCAN", "starting_structure": "a calculated one from the Alexandria database"}, "values": {"filled_shells": {"Mn 3d": {"electrons_per_atom": 5.5, "centre_eV": -3.34, "lower_mark_eV": -5.4, "upper_mark_eV": -1.8}, "Au 5d": {"electrons_per_atom": 9.7, "centre_eV": -4.75, "lower_mark_eV": -6.4, "upper_mark_eV": -2.9}, "In 5s": {"electrons_per_atom": 1.3, "centre_eV": -6.32, "lower_mark_eV": -9.2, "upper_mark_eV": -1.0}, "In 5p": {"electrons_per_atom": 2.6, "centre_eV": -4.04, "lower_mark_eV": -7.4, "upper_mark_eV": -0.6}}, "states_at_the_fermi_level_per_eV_per_atom": 0.36, "mean_states_per_eV_per_atom_in_ranges_from_the_fermi_level": {"−1.5 to 0 eV": 0.33, "−0.3 to 0 eV": 0.36, "0 to 0.3 eV": 0.3, "0 to 1.5 eV": 0.3}, "shares_at_the_fermi_level_percent": {"Mn 3d": 23, "In 5p": 14, "Au 5d": 13, "In 5s": 4, "the rest": 46}, "states_at_the_fermi_level_per_eV_per_atom_of_its_element": {"Mn 3d": 0.38, "Au 5d": 0.071, "In 5s": 0.12, "In 5p": 0.45}}, "ground_state": {"method": "r²SCAN", "program": "our DFT code", "energy_above_hull_meV_per_atom": 42, "magnetic_order": "ferromagnetic", "kind_of_order_is_decided_in_this_method": false}, "notes_on_the_results": {"notes": ["Within 1.5 eV of the Fermi level the density of states, per eV and atom and averaged over about 0.1 eV, is highest (0.49) at the upper end of that range. Within 1.5 eV of the Fermi level it is lowest (0.25) at +0.50 eV.", "The rest of the states lies in shells that aren't named, such as most elements' outer s, or in no orbital, as between the atoms. At the Fermi level it is so large that the named shells are a poor description. Most metals' empty p shells aren't projected on, so their neighbours' counts and shares take in part of that weight.", "The remaining notes are on the crystal's structure and ground state.", "The magnetic order is undecided, since the lowest states are too close to rank with confidence."]}, "run_times": {"this_property": ["Our DFT code, r²SCAN single point with density of states (9 atoms, 648 k-points, 3,840-point k-mesh for the density of states, spin-polarised): 2.9 min on 16 vCPUs (AMD EPYC)."]}}